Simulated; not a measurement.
{"formula": "LiMg4Os2H13", "space_group": "P6_3/mmc", "property": "dielectric response", "method": {"name": "r²SCAN perturbation theory, at 0 K", "program": "dft", "known_error": "In our tests against measurements, in r²SCAN, electronic permittivities under 5, in transition metals' compounds, were typically 10% off (4 crystals), and static ones under 20 were 4% off (85, mostly measured at room temperature)."}, "notes": ["The indices and the reflectance, at normal incidence, hold well below the gap and above the vibrations, and the polarisability is by Clausius and Mossotti's relation. A single permittivity is a mean over directions, and the single index and the reflectance follow from the mean electronic permittivity. The principal indices are listed lowest first, and the birefringence is their spread.", "Tensors have x along a and y in the plane of a and b, and a Born tensor is that of the atom at its site's listed position, with a row for each direction of the field. An element's sites are numbered in the structure's order.", "The listed frequencies are harmonic, at Γ and transverse, with each degenerate set given once. Stability away from Γ wasn't calculated.", "The values leave out spin–orbit coupling.", "The remaining notes are on the crystal's structure and ground state.", "The gap in r²SCAN is typically 20 to 30% too narrow, by our tests.", "With spin–orbit coupling a gap in r²SCAN is usually too narrow, so it needn't be nearer the real one than the gap without."], "values": {"static_permittivity": 15.5, "electronic_permittivity": 4.18, "ionic_permittivity": 11.3, "refractive_index": 2.04, "principal_refractive_indices": [1.97, 2.079, 2.079], "birefringence": 0.109, "reflectance_below_the_gap": 0.118, "electronic_polarisability_Å3_per_formula_unit": 21.5, "static_permittivity_tensor": [[18.9, 0, 0], [0, 18.9, 0], [0, 0, 8.52]], "electronic_permittivity_tensor": [[4.32, 0, 0], [0, 4.32, 0], [0, 0, 3.88]], "born_charges_e": [{"site": "Li", "mean": 1.09, "tensor": [[0.8, 0, 0], [0, 0.8, 0], [0, 0, 1.68]]}, {"site": "Mg1", "mean": 2.02, "tensor": [[2.2, 0, 0], [0, 2.2, 0], [0, 0, 1.66]]}, {"site": "Mg2", "mean": 2.03, "tensor": [[2.15, 0, 0], [0, 2.15, 0], [0, 0, 1.79]]}, {"site": "Os", "mean": -3.35, "tensor": [[-3.65, 0, 0], [0, -3.65, 0], [0, 0, -2.75]]}, {"site": "H1", "mean": -1.02, "tensor": [[-0.78, 0, 0], [0, -0.78, 0], [0, 0, -1.51]]}, {"site": "H2", "mean": -0.11, "tensor": [[0.19, 0, 0], [0, -0.43, -0.43], [0, -0.35, -0.08]]}, {"site": "H3", "mean": -0.14, "tensor": [[0.18, 0, 0], [0, -0.41, -0.49], [0, -0.36, -0.18]]}], "infrared_active_frequencies_cm-1": [129, 181, 206, 218, 254, 356, 442, 561, 784, 802, 824, 848, 894, 1624, 1835, 1882, 2080, 2099], "permittivity_that_each_adds": [4.8, 4.34, 1.03, 0.11, 0.23, 0.0, 0.13, 0.3, 0.0, 0.03, 0.0, 0.05, 0.01, 0.1, 0.12, 0.03, 0.0, 0.0], "other_optical_frequencies_cm-1": [43, 45, 46, 64, 76, 76, 106, 125, 135, 180, 192, 192, 212, 214, 221, 222, 223, 241, 241, 242, 267, 276, 292, 310, 311, 366, 468, 560, 704, 704, 726, 726, 779, 779, 783, 802, 806, 807, 823, 835, 837, 845, 847, 847, 898, 903, 904, 1684, 1816, 1818, 1833, 1906, 1923, 1924, 2064, 2065, 2080, 2099, 2120, 2121], "highest_polar_longitudinal_frequency_cm-1": 2099}, "structure": {"cell": {"a": 4.696, "c": 18.359}, "sites": [["Li", "2c", "1/3", "2/3", 0.25], ["Mg", "4e", 0, 0, 0.1493], ["Mg", "4f", "1/3", "2/3", 0.5525], ["Os", "4f", "1/3", "2/3", 0.1046], ["H", "2b", 0, 0, 0.25], ["H", "12k", 0.1648, 0.3296, 0.0514], ["H", "12k", 0.4992, 0.9984, 0.1604]], "relaxed_in": "r²SCAN", "starting_structure": "a calculated one from the Materials Project"}, "ground_state": {"method": "r²SCAN", "program": "dft", "energy_above_hull_meV_per_atom": 0, "magnetic_order": "none"}, "notes_on_the_results": {"notes": ["Of the 11.3 that the ions add to the mean permittivity, 4.80 comes from the vibration at 129 cm⁻¹ (kinetic energy 90% Li), 4.34 from that at 181 cm⁻¹ (79% Mg and 17% Os) and 1.03 from that at 206 cm⁻¹ (79% Mg and 19% Os). The polar vibrations' mean frequency, weighted by what each adds and taken over inverse squares, is 158 cm⁻¹.", "The lowest optical vibration's kinetic energy is 79% Os and 18% Mg, and the highest one's 100% H.", "The structure's symmetry forbids piezoelectricity."]}, "run_times": {"this_property": ["r²SCAN DFPT Γ-point phonons, permittivity and Born charges with their ground state (40 atoms, 50 k-points, further k-points of its own for the field's response): 68 s on 16 vCPUs (AMD EPYC)."]}}